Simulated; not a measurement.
{"formula": "C20H17NO2", "space_group": "P1", "property": "effective masses", "method": {"name": "r²SCAN+rVV10 without spin–orbit coupling or phonons, as the bare bands' conductivity masses, averaged over each edge's carriers at 300 K", "program": "The DFT code and BoltzTraP2 26.3.1"}, "notes": ["A carrier's mass is the harmonic mean over directions.", "The distance to the next band is the least at one k-point, among the states within 0.1 eV of the edge.", "A density-of-states mass gives the effective density of states at 300 K, and can lie under the conductivity mass where a band isn't parabolic.", "Values are capped at 50 mₑ. A heavier mass is only rough, and the interpolation's noise can make it far too light.", "Coordinates of k are in the reciprocal axes of the conventional cell.", "The remaining notes are on the crystal's structure and ground state.", "In a crystal of molecules, the gap in r²SCAN+rVV10 was typically 35 to 45% narrower than by G₀W₀ in our tests."], "structure": {"cell": {"a": 7.024, "b": 10.581, "c": 10.362, "alpha": 69.91, "beta": 79.85, "gamma": 80.49}, "sites": [["C", "1a", 0, 0, 0], ["C", "1a", -0.0179, 0.3352, 0.6175], ["C", "1a", 0.0006, 0.7984, 0.2002], ["C", "1a", 0.0678, 0.1211, 0.688], ["C", "1a", 0.0827, 0.9227, 0.9126], ["C", "1a", 0.0866, 0.7186, 0.12], ["C", "1a", 0.0949, 0.1665, 0.5434], ["C", "1a", 0.113, 0.9823, 0.7635], ["C", "1a", 0.1274, 0.78, 0.9743], ["C", "1a", 0.127, 0.5687, 0.1851], ["C", "1a", 0.167, 0.084, 0.4635], ["C", "1a", 0.1902, 0.895, 0.6829], ["C", "1a", 0.1869, 0.0993, 0.3125], ["C", "1a", 0.2079, 0.6988, 0.8887], ["C", "1a", 0.215, 0.95, 0.5372], ["C", "1a", 0.2384, 0.754, 0.7485], ["C", "1a", 0.2645, 0.2269, 0.2105], ["C", "1a", 0.316, 0.9672, 0.3131], ["C", "1a", 0.3595, 0.3698, 0.8231], ["C", "1a", 0.4158, 0.2226, 0.8208], ["C", "1a", 0.4643, 0.3847, 0.598], ["C", "1a", 0.4867, 0.2484, 0.6698], ["C", "1a", 0.4944, 0.5858, 0.3908], ["C", "1a", 0.519, 0.4428, 0.4541], ["C", "1a", 0.5511, 0.6433, 0.2532], ["C", "1a", 0.569, 0.1417, 0.914], ["C", "1a", 0.5682, 0.1672, 0.5898], ["C", "1a", 0.6038, 0.3567, 0.3737], ["C", "1a", 0.6239, 0.2156, 0.447], ["C", "1a", 0.6363, 0.5629, 0.1676], ["C", "1a", 0.6604, 0.7762, 0.9588], ["C", "1a", 0.6647, 0.4187, 0.2275], ["C", "1a", 0.693, 0.6255, 0.0238], ["C", "1a", 0.6786, 0.9989, 0.5147], ["C", "1a", 0.7319, 0.8539, 0.5307], ["C", "1a", 0.7528, 0.3416, 0.141], ["C", "1a", 0.7798, 0.5453, 0.9441], ["C", "1a", 0.8099, 0.404, 0.002], ["C", "1a", 0.9169, 0.4792, 0.6009], ["C", "1a", 0.9559, 0.9384, 0.1406], ["H", "1a", 0.0404, 0.5325, 0.5963], ["H", "1a", 0.0383, 0.516, 0.148], ["H", "1a", 0.0413, 0.0952, 0.2906], ["H", "1a", 0.0936, 0.5392, 0.2974], ["H", "1a", 0.1787, 0.3155, 0.2298], ["H", "1a", 0.2435, 0.5911, 0.9369], ["H", "1a", 0.208, 0.3895, 0.8649], ["H", "1a", 0.2793, 0.5321, 0.1608], ["H", "1a", 0.2818, 0.9203, 0.2428], ["H", "1a", 0.2975, 0.6908, 0.6846], ["H", "1a", 0.2527, 0.2337, 0.1046], ["H", "1a", 0.2861, 0.1694, 0.8496], ["H", "1a", 0.4164, 0.2295, 0.2189], ["H", "1a", 0.4701, 0.9836, 0.2921], ["H", "1a", 0.4293, 0.6484, 0.4543], ["H", "1a", 0.455, 0.3964, 0.8803], ["H", "1a", 0.5113, 0.1186, 0.0234], ["H", "1a", 0.505, 0.8123, -0.0408], ["H", "1a", 0.5309, 0.7523, 0.2068], ["H", "1a", 0.6214, 0.0464, 0.8942], ["H", "1a", 0.633, 0.7931, 0.6134], ["H", "1a", 0.693, 0.1986, 0.8929], ["H", "1a", 0.729, 0.8071, 0.8515], ["H", "1a", 0.721, 0.8283, 0.0139], ["H", "1a", 0.7746, 0.2326, 0.1851], ["H", "1a", 0.7234, 0.8367, 0.4343], ["H", "1a", 0.8274, 0.594, 0.835], ["H", "1a", 0.8806, 0.8209, 0.5569], ["H", "1a", 0.8502, 0.5278, 0.5059], ["H", "1a", 0.8777, 0.3433, 0.9368], ["H", "1a", 0.8851, 0.9986, 0.2056], ["H", "1a", 0.8104, 0.487, 0.6888], ["H", "1a", 0.9663, 0.108, 0.9545], ["H", "1a", 0.9683, 0.7507, 0.3113], ["O", "1a", 0.0399, 0.3026, 0.4983], ["O", "1a", 0.2823, 0.8725, 0.4535], ["O", "1a", 0.3848, 0.4612, 0.6803], ["O", "1a", 0.6041, 0.0296, 0.6332], ["N", "1a", -0.0048, 0.2337, 0.7304], ["N", "1a", 0.6929, 0.1031, 0.4036]], "relaxed_in": "r²SCAN+rVV10", "starting_structure": "a measured one from the Crystallography Open Database"}, "values": {"electron_mass_mₑ": 4.5, "electron_masses_by_direction_mₑ": {"at 10° from [1−11]": 2.3, "at 8° from [011]": 6.0, "at 21° from a": 15}, "electron_density_of_states_mass_mₑ": 5.7, "effective_density_of_conduction_states_at_300_K_per_cm3": 3.4e+20, "conduction_bottom_at": "near k = (0.2, −0.25, 0.04)", "distance_to_the_next_conduction_band_eV": 0.04, "hole_mass_mₑ": 7.6, "hole_masses_by_direction_mₑ": {"at 6° from the normal to the bc plane": 3.8, "at 5° from c": 9.0, "at 5° from the normal to the ac plane": "over 50"}, "hole_density_of_states_mass_mₑ": 6.4, "effective_density_of_valence_states_at_300_K_per_cm3": 4e+20, "valence_top_at": "zone-boundary point k = (0, 0.5, 0.5)", "distance_to_the_next_valence_band_eV": 0.13}, "ground_state": {"method": "r²SCAN+rVV10", "program": "dft", "energy_above_hull_meV_per_atom": 166, "magnetic_order": "none"}, "notes_on_the_results": {"notes": ["Holes, whose edge lies at the zone-boundary point k = (0, 0.5, 0.5): 3.78 mₑ at 6° from the normal to the bc plane, 9.04 at 5° from c and 58 at 5° from the normal to the ac plane, with a harmonic mean of 7.65. Their density-of-states mass, with all bands and valleys, is 6.39 mₑ. At the edge's own wavevector, the next band lies 0.39 eV lower. Among the states within 0.1 eV of the edge, that vertical distance falls to about 0.13 eV.", "The remaining notes are on the crystal's structure and ground state.", "Its volume ends 7% smaller than in the measured structure from which it began. The calculation leaves out thermal and zero-point expansion."], "on_the_method": {"known_error": "We have no test on crystals of molecules or on bands as narrow as its electrons' and holes', whose masses depend strongly on the functional, and whose real carriers often hop as small polarons."}}, "run_times": {"this_property": ["r²SCAN+rVV10 single point with band energies, 6 runs (80 atoms, 18 k-points): from 26 s (bands at 1 k-point) to 5.2 min (bands at 320 k-points) on 16 vCPUs, summing to 15 min.", "BoltzTraP2, band interpolation and Boltzmann transport (80 atoms, 6 bands, 548 irreducible k-points): 4 s on 4 vCPUs (AMD EPYC).", "Together these used 4.0 vCPU-hours."]}}